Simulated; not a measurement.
{"formula": "AsS", "space_group": "Pbcn", "property": "point defect", "of": {"defect": "Se on S's site", "site": ["S", "8d", 0.1161, 0.0672, 0.666]}, "method": {"name": "r²SCAN+rVV10 supercell at one k-point, searched from several starting structures in PBEsol, corrected for its size, and set against HSE06's band edges", "program": "VASP 6.6.1, with our DFT code for the band edges and the permittivity, and pydefect 0.10.1 for the correction"}, "notes": ["Charges from +2 to −2 were calculated, in a supercell of 128 atoms whose images lie 12.8 Å apart. There, at one mean-value k-point, away from Γ, VASP relaxed 18 defect structures with PBEsol, and then, with r²SCAN+rVV10, the best at each charge that the defect held. A relaxation stops, often at its first step in the second functional, once it is predicted to gain under 4 meV more in the first or 8 meV in the second, and that gain is counted. One that runs out of steps may have up to 50 meV left. The size correction (after Kumagai and Oba) uses a static permittivity of 8.9 to 16.7 by axis. Of three sites it is on the one that is lowest at a charge of 0, by 0.04 and 0.08 eV in PBEsol. Its other charges were started only there, and on another site its levels may differ. Of the four sites that S has, only three were calculated.", "An electron that might trap itself beside it wasn't sought. Only the nearest neighbours are listed, so longer bonds may be left out."], "caution": "The crystal's structure or ground state is in some doubt; see the notes after the results.", "values": {"host_band_gap_eV": 1.21, "stable_charges": [0], "transition_levels": [], "formation_energy_with_fermi_level_at_valence_band_top_eV": {"0": -0.01, "-2": 2.85}, "formation_energy_with_fermi_level_in_mid_gap_eV": -0.01, "growth_for_these_energies": {"favours_the_defect": "most", "chemical_potentials_from_elements_at_0_K_eV": {"Se": -0.24, "S": -0.3}, "in_equilibrium_with": ["the phases into which the crystal would decompose, in its place", "elemental As", "solid As₈S₉ from the Materials Project", "solid As₂SeS₂ from our own calculations"]}}, "structure": {"cell": {"a": 7.481, "b": 10.343, "c": 18.463}, "sites": [["As", "8d", 0.1215, 0.1419, 0.202], ["As", "8d", 0.1283, 0.3723, 0.7936], ["As", "8d", 0.13, 0.0904, 0.9069], ["As", "8d", 0.1363, 0.393, 0.0338], ["S", "8d", 0.1124, 0.3903, 0.5431], ["S", "8d", 0.1161, 0.0672, 0.666], ["S", "8d", 0.1339, 0.1153, 0.4487], ["S", "8d", 0.1354, 0.4175, 0.3257]], "relaxed_in": "r²SCAN+rVV10", "starting_structure": "a calculated one from the Open Quantum Materials Database"}, "ground_state": {"method": "r²SCAN+rVV10", "program": "our DFT code", "energy_above_hull_meV_per_atom": 24, "magnetic_order": "none"}, "notes_on_the_results": {"notes": ["Aligned by the mean electrostatic potential, HSE06's valence-band top lies 0.18 eV below r²SCAN+rVV10's, and its conduction-band bottom 0.29 eV above r²SCAN+rVV10's, whose gap is 0.74 eV with the supercell's settings. Unless it is said below, a deep level stays put while those edges move, so its depth changes by that edge's shift.", "The defect is neutral at every Fermi level, with no level in the gap. No negative state was found to be stable in the gap (though the crossing (0/−2) lies only 0.22 eV inside the conduction band).", "At a charge of 0, it has 2 As at 2.40 to 2.44 Å, where S had 2 As at 2.26 to 2.29 Å.", "At a charge of −2 it or the atoms near it can rearrange, but the best such structure that was found misses being stable by 0.44 eV where it comes nearest: it has 3 As at 2.39 to 2.80 Å, where S had 2 As at 2.26 to 2.29 Å, and lies 0.4 Å off the site, and 2 As atoms have moved 0.6 to 0.8 Å off their sites.", "These energies put the crystal 13 meV per atom above its competing phases of other formulas, which is within the functional's error, so it is taken as level with them, which narrows the chemical potentials' range or fixes them.", "When neutral it costs about nothing, so it mixes freely with the host.", "The remaining notes are on the crystal's structure and ground state.", "The crystal lies 24 meV per atom above another structure of this formula, a measured one (COD 4102905) in space group P2_1/c, made of separate As₄S₄ molecules.", "At its size, the gap in r²SCAN+rVV10 is typically 20 to 40% too narrow, by our tests, and can be under half the real one."], "on_the_method": {"known_error": "This sort of defect wasn't checked systematically, but donors' levels deeper than 0.1 eV were 0.4 eV from measured ones on average, and anion vacancies' 0.6 eV; formation energies were 0.5 eV off for Schottky and Frenkel pairs, nearly all in halides, and a like calculation of neutral oxygen vacancies was 0.8 eV off."}}, "run_times": {"this_property": ["Our DFT code, r²SCAN single point, 2 runs (64 atoms): 16 s (8 k-points) and 33 s (30 k-points) on 16 vCPUs (AMD EPYC).", "Our DFT code, r²SCAN single point with band energies, 5 runs (64 atoms): from 25 s (24 k-points, bands at 4 k-points) to 57 s (24 k-points, bands at 36 k-points) on 16 vCPUs (AMD EPYC), summing to 2.8 min.", "Our DFT code, HSE06 single point with band energies (64 atoms, 4 k-points, bands at 1 k-point): 9.2 min on 32 vCPUs (AMD EPYC).", "Our DFT code, r²SCAN DFPT Γ-point phonons, permittivity and Born charges with their ground state (64 atoms, 30 k-points, further k-points of its own for the field's response): 17 min on 16 vCPUs (AMD EPYC).", "pydefect, finite-size charge corrections, 14 runs: 2 to 3 s each on 4 vCPUs (AMD EPYC), summing to 37 s.", "Its runs, timed or not, include those on the perfect crystal, and any on an element, but not those behind its hull of competing phases."]}}